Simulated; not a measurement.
{"formula": "Sn3B3O7F", "space_group": "Pna2_1", "property": "Mössbauer parameters", "of": {"nucleus": "119Sn"}, "method": {"name": "r²SCAN", "program": "dft", "known_error": "In our tests its isomer shifts missed 27 measured ones by 0.12 mm/s on average, and its splittings were typically a quarter off, and too large for tin(II)."}, "notes": ["The parameters are for atoms at rest. Velocities are for the γ ray of 23.87 keV. The splitting has the sign of eQVzz, for the excited level's tabulated quadrupole moment Q of −132 mb (Stone, IAEA, INDC(NDS)-0833, 2021). A site's number counts its element's sites in the structure's order.", "The isomer shift is against CaSnO₃ or SnO₂, from the density at the nucleus by a straight line that is fitted to the measured shifts of 27 sites. How well it ranks similar crystals hasn't been tested.", "Spin–orbit coupling is left out, which can move the gradients at and beside Sn. In our tests it moved some heavy elements' by next to nothing, and Bi's in Bi₂Se₃ by over half.", "The remaining notes are on the crystal's structure and ground state.", "The gap in r²SCAN is typically 20 to 30% too narrow, by our tests."], "values": {"sites": {"Sn1": {"isomer_shift_mm_per_s": 3.21, "quadrupole_splitting_mm_per_s": 2.44, "Vzz_1e21_V_per_m2": -28.2, "asymmetry": 0.53, "Vzz_axis": "at 44° to its shortest bond (to O)"}, "Sn2": {"isomer_shift_mm_per_s": 3.03, "quadrupole_splitting_mm_per_s": 2.48, "Vzz_1e21_V_per_m2": -29.8, "asymmetry": 0.14, "Vzz_axis": "at 45° to its shortest bond (to O)"}, "Sn3": {"isomer_shift_mm_per_s": 3.11, "quadrupole_splitting_mm_per_s": 2.39, "Vzz_1e21_V_per_m2": -28.3, "asymmetry": 0.3, "Vzz_axis": "at 52° to its shortest bond (to F)"}}, "mean_isomer_shift_mm_per_s": 3.12}, "structure": {"cell": {"a": 9.305, "b": 7.734, "c": 12.263}, "sites": [["Sn", "4a", 0.0161, 0.1741, 0.0193], ["Sn", "4a", -0.0155, 0.3715, 0.5], ["Sn", "4a", 0.2212, 0.3985, 0.2487], ["B", "4a", 0.17, 0.4239, 0.8203], ["B", "4a", 0.2215, 0.7667, 0.1723], ["B", "4a", 0.2065, 0.5718, 0.6402], ["O", "4a", 0.0755, 0.5901, 0.5752], ["O", "4a", 0.1206, 0.4208, 0.924], ["O", "4a", 0.1646, 0.6133, 0.1369], ["O", "4a", 0.1691, 0.5701, 0.7581], ["O", "4a", 0.1961, 0.2182, 0.1215], ["O", "4a", 0.2236, 0.9084, 0.1074], ["O", "4a", 0.221, 0.2695, 0.7763], ["F", "4a", 0.0743, 0.9268, 0.684]], "relaxed_in": "r²SCAN", "starting_structure": "a calculated one from the Open Quantum Materials Database"}, "ground_state": {"method": "r²SCAN", "program": "dft", "energy_above_hull_meV_per_atom": 0, "magnetic_order": "none"}, "notes_on_the_results": {"notes": ["By Löwdin's projections, Sn1's valence shell holds 1.72 s and 1.29 p electrons, of which the p orbital along the axis of Vzz holds 0.66 electrons, and the two across it 0.32 each on average; Sn2's valence shell holds 1.68 s and 1.35 p electrons, of which the p orbital along the axis of Vzz holds 0.68 electrons, and the two across it 0.34 each on average; Sn3's valence shell holds 1.69 s and 1.27 p electrons, of which the p orbital along the axis of Vzz holds 0.65 electrons, and the two across it 0.31 each on average. These counts move charge from anions to cations, so they compare only between sites with like neighbours, and to about 0.03 electron. In our tests such counts followed large changes of a gradient, but not always those of about 10%. In a few test crystals an s electron was worth about +3.6 mm/s of shift, and a p electron −0.4."]}, "run_times": {"this_property": ["r²SCAN single point with electric field gradients (56 atoms, 54 k-points): 36 s on 16 vCPUs (AMD EPYC).", "r²SCAN single point (56 atoms, 54 k-points): 54 s on 16 vCPUs (AMD EPYC).", "Together these used 24 vCPU-minutes."]}}